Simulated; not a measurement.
{"formula": "YAu", "space_group": "Cmcm", "property": "optical response and colour of a metal", "method": {"name": "r²SCAN", "program": "dft", "known_error": "In our tests on 21 metals, its reflectance near 633 nm missed the measured one by 4 percentage points in the median, but by 19 to 28 in copper, TiN and AuAl₂, and in an earlier test by 38 in VN."}, "notes": ["The spectrum is that of independent particles, without local fields or spin–orbit coupling. The free electrons' damping isn't calculated, but taken as 0.1 eV. The transitions between bands are smeared by 0.1 eV, and their lifetimes, which would smooth peaks and dips, are left out.", "A reflectance is a flat surface's at normal incidence, and the colour is that of its mirror reflection in daylight. They and ε are means over polarisations. The film is free-standing and has that mean ε, and the sunlight is AM1.5G. The sphere is far smaller than the wavelength, and a value for a range is a mean over photon energy.", "r²SCAN puts the filled d bands of Au too high, so any transitions from them begin too low, in a true metal by some tenths of an eV.", "The lowest plasmon is taken as the first energy at which ε₁ rises through zero with an ε₂ under 2, or under 5 if that zero is sharp. The strongest peak of energy loss can lie far higher. Over 8 eV ε₁ often grazes zero, so the plasmon can be many eV wide, and another zero could have counted. Its energy hasn't been tested against measurement."], "structure": {"cell": {"a": 3.743, "b": 10.964, "c": 4.638}, "sites": [["Y", "4c", 0, 0.1383, 0.25], ["Au", "4c", 0, 0.4125, 0.25]], "relaxed_in": "r²SCAN", "starting_structure": "a calculated one from the Materials Project"}, "values": {"unscreened_plasma_energy_of_free_electrons_eV": 3.82, "least_unscreened_plasma_energy_over_polarisations_eV": 3.48, "polarisation_of_plasmon_and_onset": "along a", "lowest_plasmon_eV": 12.59, "interband_onset_eV": null, "reflectance_percent": {"450 nm": 47, "550 nm": 61, "633 nm": 63, "650 nm": 64}, "permittivity_at_633_nm": {"ε1": -9.2, "ε2": 13}, "interband_ε2": {"0.5 eV": 69, "0.75 eV": 52, "1 eV": 41, "1.25 eV": 33, "1.5 eV": 20, "2 eV": 12, "3 eV": 4.6, "5 eV": 6.7}, "plasmonic_quality_−ε1/ε2_at_633_nm": 0.71, "colour_CIELAB": {"L*": 82, "a*": -5, "b*": 13, "C*": 14}, "sunlight_absorbed_by_an_opaque_piece_percent": 37, "daylight_through_a_10_nm_film_percent": 37, "width_of_hyperbolic_range_eV": 0.0, "absorption_of_a_small_sphere_in_water_um2_per_um3": {"400 to 700 nm": 32, "700 to 1350 nm": 5.1}, "mean_interband_ε2_from_800_to_2500_nm": 42}, "ground_state": {"method": "r²SCAN", "program": "dft", "energy_above_hull_meV_per_atom": 0, "magnetic_order": "none"}, "notes_on_the_results": {"notes": ["The free electrons' plasma energy is 3.82 eV (4.1 along a, 3.5 along b and 3.8 along c). The plasmon is given for light polarised along a, where the crystal conducts best. That polarisation's ε₁ first rises through zero at 3.60 eV, but with an ε₂ of 3.7 that is too damped to count as a plasmon. With such a loss a zero counts only if its width is under a fifth of its energy, and this one's is 0.98 eV. The lowest zero that is sharp, or has little loss, is the plasmon at 12.59 eV.", "Up to 8 eV, the mean ε₂ of the transitions between bands has a local peak of 7.1 at 4.6 eV. For light polarised along a, the ε₂ of the transitions between bands is already over 1 at 0.3 eV, the lowest energy that is looked at, so no onset is given. A clear window, in which it stays under 1 just above the plasmon, is looked for only where the plasmon lies under 5 eV.", "At 633 nm, by axis, ε is −11 + 12i along a, −12 + 17i along b and −4.6 + 9.6i along c. Depending on the polarisation, it reflects 67% along a, 68% along b and 54% along c, a contrast of 14 points.", "Between 0.5 and 5 eV, a small sphere of it in water absorbs with its most prominent peak at 2.81 eV, where its cross-section for each volume is 56 μm² per μm³ and ε is −3.4 + 3.4i for the polarisation that absorbs most. The sphere's plasmon needs ε₁ near −3.5 and a small ε₂.", "From 5.42 eV to 6.87 eV, ε₁ is negative for one polarisation and positive for another, and that is the widest of several such stretches. But to count as hyperbolic it has to be larger in size than ε₂ in both, and no such range is 0.05 eV wide. Within that stretch it comes nearest at 6.34 eV, where ε is 0.43 + 4.7i along a, 0.91 + 6.8i along b and −0.91 + 7.0i along c."]}, "run_times": {"this_property": ["r²SCAN single point with independent-particle optics (4 atoms, 648 k-points, 38 empty bands): 4.8 min on 4 vCPUs (AMD EPYC)."]}}